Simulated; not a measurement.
{"material": "amorphous Sn₆₇Ga₁₂W₁₁Zn₁₀ oxide", "family": "amorphous oxide semiconductors", "design": {"base": "Sn", "second": "Zn", "second_percent": 10, "third": "W", "third_percent": 11, "fourth": "Ga", "fourth_percent": 12}, "nominal_atomic_percent": {"Ga": 4.07, "O": 66.1, "Sn": 22.71, "W": 3.73, "Zn": 3.39}, "method": "One cell of this glass, which learned potentials quenched from the melt and DFT then relaxed. One cell's values scatter about the glass's. Springs kept the hot anions from pairing. So fast a quench leaves more disorder than a real glass has, and the composition may really crystallise or unmix. VASP then calculated the cells in r²SCAN+rVV10 at one k-point, without spin. A cell counts as relaxed if no force is over 0.15 eV/Å. A learned potential proposes how the ions follow a strain or a field, and directions in which it slides are pinned. That can leave one cell's modulus a fifth too high. The moduli are Voigt's averages, an upper bound. Neighbours are counted within 1.32 times the cation's usual distance to its three nearest anions, and their means are over the cations. The mean bond length averages each kind of bond's median. The formation energy is from the elements' crystals and molecules, whose runs had their own cutoff and k-meshes, with no correction. The electrons' responses are plain r²SCAN's. The spectrum is of independent electrons on a finer mesh, with the empty bands raised by HSE06's shift. Tauc's line is fitted where α is 30,000 to 200,000 per cm, and no gap is given where it ends well below the cells' lowest transitions. The index is at 633 nm, from ε∞ in a finite field, with that spectrum's dispersion.", "check_against_measurements": {"summary": "Against measurements on dense films and bulk glasses of oxides and oxynitrides, this method's mean error, and its root-mean-square error in a change, were: density 1% low and 5% (45 cases); Young's modulus 18% low and 21% (29 cases); index 1% high and 3% (34 cases); dielectric constant κ 3% low and 37% (76 cases); Tauc gap 13% low and 23% (31 cases, and 1 with no value). Over amorphous materials of all sorts, they were 1% high and 2% for 50 bond lengths, and 1% high and 13% for 53 coordination numbers. No formation energy or thermal conductivity was compared.", "properties": {"density": {"bar": "met", "least_change_taken_as_resolved": "12%"}, "Young's modulus": {"bar": "missed, with an error in a change of 21% (23% among films), against a bar of 11% and 64% for predicting no change", "least_change_taken_as_resolved": "26%"}, "refractive index": {"bar": "missed, with an error in a change of 4.1% among films, against a bar of 3.5% and 19% for predicting no change", "least_change_taken_as_resolved": "7%"}, "dielectric constant κ": {"bar": "missed, with an error in a change of 37% (45% among films), against a bar of 15% and 90% for predicting no change", "least_change_taken_as_resolved": "57%"}, "mean bond length": {"bar": "missed, with an error in a change of 2.7% among films, against a bar of 2% and 22% for predicting no change", "least_change_taken_as_resolved": "4%"}, "mean coordination number": {"bar": "missed, with an error in a change of 13% (15% among films), against a bar of 10% and 69% for predicting no change", "least_change_taken_as_resolved": "17%"}}}, "atoms_in_the_cell": {"Ga": 4, "O": 65, "Sn": 22, "W": 4, "Zn": 3}, "density_g_per_cm3": 6.209, "youngs_modulus_gpa": 92.706, "mean_coordination": 5.273, "mean_bond_length_angstrom": 2.006, "formation_energy_ev_per_atom": -1.794, "bulk_modulus_gpa": 81.681, "shear_modulus_gpa": 35.362, "failures": [], "structure_from_the_learned_potential": {"cubic_cell_side_angstrom": 10.951, "positions_angstrom": {"Ga": [[2.983, 5.74, 5.813], [2.521, 6.444, 9.099], [4.501, 8.099, 10.327], [0.14, 5.756, 6.744]], "O": [[9.653, 8.419, 4.671], [0.301, 0.359, 3.095], [4.495, 7.802, 1.303], [7.697, 0.569, 0.736], [5.005, 5.051, 1.655], [10.195, 1.1, 9.494], [10.085, 4.32, 7.455], [0.242, 2.556, 1.461], [6.123, 2.513, 6.27], [5.43, 2.475, 0.469], [7.934, 10.463, 8.125], [9.272, 8.027, 7.785], [1.431, 0.366, 0.537], [6.928, 8.989, 3.991], [10.783, 7.493, 2.411], [2.046, 7.209, 5.343], [5.293, 2.966, 3.375], [9.999, 10.84, 6.194], [3.868, 9.874, 0.058], [7.728, 1.104, 3.312], [3.029, 0.491, 2.616], [1.624, 6.007, 10.741], [7.232, 8.052, 6.305], [5.444, 0.349, 7.574], [9.031, 9.248, 10.263], [2.547, 0.73, 9.096], [9.567, 6.74, 10.533], [5.949, 7.906, 9.077], [0.858, 1.881, 7.19], [9.894, 5.65, 5.36], [2.807, 10.433, 6.841], [4.611, 8.157, 6.321], [0.791, 6.685, 8.197], [7.111, 8.493, 1.279], [4.172, 2.789, 8.811], [6.544, 4.587, 8.575], [9.406, 9.636, 2.192], [2.955, 8.292, 9.23], [1.1, 3.475, 9.742], [5.612, 10.917, 2.191], [7.148, 5.771, 0.098], [10.303, 5.032, 1.376], [3.469, 5.796, 7.576], [7.886, 3.549, 1.517], [2.022, 5.352, 2.264], [0.613, 9.695, 8.602], [7.182, 1.706, 9.035], [8.649, 2.214, 7.008], [3.295, 2.221, 5.906], [2.752, 3.022, 0.987], [8.307, 6.371, 2.216], [4.267, 6.181, 9.914], [7.707, 4.187, 4.543], [3.93, 4.755, 4.593], [10.61, 2.752, 4.693], [0.798, 8.547, 10.95], [1.221, 9.833, 5.055], [2.086, 8.827, 2.514], [2.128, 2.768, 3.42], [9.154, 3.876, 10.057], [7.444, 10.911, 5.742], [1.51, 4.662, 6.098], [4.388, 8.957, 4.024], [5.837, 5.895, 6.19], [5.959, 6.533, 3.799]], "Sn": [[0.081, 9.309, 3.469], [5.383, 6.137, 8.187], [1.493, 2.816, 5.36], [8.794, 9.328, 6.253], [6.529, 2.014, 2.044], [4.003, 9.752, 2.107], [9.212, 3.682, 5.667], [3.644, 4.022, 2.622], [3.71, 1.243, 7.534], [6.163, 6.626, 1.73], [0.802, 10.817, 6.955], [8.481, 0.3, 9.939], [2.073, 9.971, 10.062], [2.962, 8.943, 5.444], [10.48, 2.82, 8.662], [7.486, 10.27, 2.445], [9.092, 7.993, 1.065], [5.93, 3.134, 9.685], [1.065, 4.225, 0.699], [5.821, 4.133, 5.032], [10.598, 7.998, 9.282], [1.619, 7.191, 1.449]], "W": [[5.937, 7.886, 5.025], [1.43, 1.299, 2.096], [8.674, 4.807, 0.551], [7.066, 1.123, 7.033]], "Zn": [[2.762, 2.364, 10.122], [7.669, 8.542, 8.852], [9.393, 6.57, 3.817]]}}, "structure_relaxed_by_dft": {"cubic_cell_side_angstrom": 10.915, "positions_angstrom": {"Ga": [[2.951, 5.726, 5.793], [2.527, 6.403, 9.068], [4.493, 8.092, 10.29], [0.108, 5.754, 6.716]], "O": [[9.647, 8.383, 4.662], [0.274, 0.376, 3.104], [4.424, 7.768, 1.318], [7.682, 0.564, 0.732], [4.962, 5.019, 1.621], [10.176, 1.103, 9.425], [10.02, 4.292, 7.42], [0.216, 2.559, 1.448], [5.991, 2.459, 6.285], [5.431, 2.458, 0.429], [7.91, 10.419, 8.099], [9.274, 7.98, 7.751], [1.392, 0.337, 0.551], [6.921, 8.921, 3.957], [10.764, 7.479, 2.396], [1.989, 7.209, 5.366], [5.266, 2.933, 3.357], [9.948, 10.796, 6.17], [3.867, 9.86, 0.067], [7.719, 1.118, 3.312], [3.009, 0.506, 2.627], [1.637, 5.997, 10.722], [7.2, 7.991, 6.304], [5.411, 0.295, 7.587], [9.031, 9.23, 10.23], [2.565, 0.776, 9.092], [9.519, 6.717, 10.495], [5.933, 7.915, 9.032], [0.83, 1.892, 7.167], [9.837, 5.625, 5.318], [2.801, 10.398, 6.875], [4.581, 8.041, 6.32], [0.789, 6.641, 8.188], [7.06, 8.47, 1.245], [4.21, 2.827, 8.756], [6.57, 4.609, 8.49], [9.369, 9.615, 2.201], [2.944, 8.271, 9.185], [1.148, 3.506, 9.713], [5.587, 10.896, 2.196], [7.096, 5.723, 0.077], [10.279, 5.037, 1.396], [3.462, 5.728, 7.551], [7.874, 3.543, 1.514], [2.02, 5.345, 2.288], [0.615, 9.673, 8.574], [7.186, 1.715, 8.993], [8.554, 2.184, 6.877], [3.26, 2.18, 5.864], [2.734, 2.991, 1.008], [8.274, 6.349, 2.18], [4.285, 6.16, 9.88], [7.644, 4.131, 4.494], [3.899, 4.726, 4.582], [10.557, 2.724, 4.649], [0.825, 8.525, 0.008], [1.236, 9.833, 5.047], [2.083, 8.814, 2.536], [2.104, 2.765, 3.408], [9.148, 3.866, 10.02], [7.378, 10.814, 5.722], [1.478, 4.643, 6.076], [4.384, 8.951, 4.059], [5.842, 5.851, 6.145], [5.916, 6.488, 3.764]], "Sn": [[0.094, 9.293, 3.467], [5.375, 6.146, 8.125], [1.467, 2.807, 5.336], [8.753, 9.274, 6.231], [6.524, 2.015, 2.027], [3.982, 9.738, 2.124], [9.162, 3.666, 5.611], [3.63, 3.996, 2.625], [3.727, 1.262, 7.512], [6.118, 6.595, 1.702], [0.785, 10.798, 6.932], [8.466, 0.31, 9.9], [2.081, 9.966, 10.016], [2.955, 8.92, 5.489], [10.5, 2.85, 8.664], [7.457, 10.246, 2.458], [9.052, 7.986, 1.061], [5.967, 3.181, 9.641], [1.067, 4.228, 0.715], [5.775, 4.062, 5.044], [10.587, 7.972, 9.262], [1.657, 7.181, 1.457]], "W": [[5.916, 7.831, 5.001], [1.409, 1.305, 2.088], [8.657, 4.817, 0.549], [7.03, 1.084, 7.015]], "Zn": [[2.849, 2.406, 10.105], [7.668, 8.49, 8.835], [9.411, 6.542, 3.758]]}}, "run_times": ["melt and quench on the learned potential PET-MAD-S 1.6 (with VASP's single points, to correct its pressure), 6 runs (98 to 103 atoms): 2,792 to 6,091 s each on 16 vCPUs (AMD EPYC, Intel Xeon).", "r²SCAN+rVV10 relaxation in VASP, 6 runs (98 to 103 atoms): 744 to 5,204 s each on 16 vCPUs (AMD EPYC, Intel Xeon).", "r²SCAN response to a field in VASP, 4 runs (99 to 103 atoms): 1,552 to 4,259 s each on 16 vCPUs (AMD EPYC, Intel Xeon).", "r²SCAN+rVV10 force constants in VASP, 4 runs (99 to 103 atoms): 1,482 to 2,287 s each on 16 vCPUs (AMD EPYC).", "r²SCAN+rVV10 elastic constants in VASP, 6 runs (98 to 103 atoms): 2,189 to 4,382 s each on 16 vCPUs (AMD EPYC, Intel Xeon).", "HSE06 levels in VASP, 4 runs (99 to 103 atoms): 292 to 1,147 s each on 16 vCPUs (AMD EPYC, Intel Xeon).", "r²SCAN optical spectrum in VASP, 4 runs (99 to 103 atoms): 1,634 to 3,009 s each on 16 vCPUs (AMD EPYC)."]}